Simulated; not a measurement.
{"subject": "A step of wet etching: the Si–Sb bond of SiF₃–SbH₂, attacked in water by peracetic acid, as an oxidant, with 3 further water molecules", "context": "The cluster is a free molecule that stands for one site of antimony-doped silicon, with no lattice to hold it. The etchant is met in mixtures of HF, H₂O₂ and acetic acid. Clusters and etchants are crossed systematically, so this needn't be a workable etch, and one step's rate isn't a film's etch rate.", "cluster_smiles": "F[Si:1](F)(F)[SbH2:2]", "etchant_smiles": "[OH:3][O:4]C(C)=O", "numbered_atoms": "1 is the centre, 2 leaves it, and 3 or an atom like it attacks, and parts from 4. Protons on N, O, S and halogens are free to move, so the names are of the starting forms.", "total_charge": 0, "method": {"search": "A learned potential (OrbMol-v2), with a correction for the solvent that we fitted to DFT, searched at random for the complexes, intermediates and saddles, with protons passing directly or by way of the other molecules. It kept only paths on which the named etchant breaks the named bond, though a water may bind the centre too, and which leave the cluster's other bonds whole. So an attack by another of the molecules, on another bond or on a capping group may be faster. Most of that search ran on a quicker network that we taught to copy the potential, which then refined the lowest. All structures are closed shells, so no path by way of radicals, or of the solid's own electrons and holes, was searched.", "structures_and_vibrations": "B3LYP-D4 in PySCF, in a C-PCM continuum of water with SMD's radii (but at least 2 Å for metals), then converged the lowest candidates, followed each saddle downhill to both its ends by relaxations in short steps, and gave the vibrations, by differences of its forces. Its basis is def2-SVP on H to F, and def2-TZVP on heavier atoms without the main groups' f functions, with diffuse functions on N, chalcogens and halogens. Every structure, vibration and energy here is from DFT or beyond. ", "energies": "Final energies are single points by PySCF, in the def2-TZVPD basis with density fitting, in SMD's continuum of water at 25 °C, with SMD18's radii for Br and I and at least 2 Å for each metal. Elements past Kr have def2's scalar-relativistic core potentials, and there is no other relativity, no spin–orbit coupling and no counterpoise correction. The second continuum is C-PCM, with 1.2 times the van der Waals radii (1.32 Å for H, and at least 2.4 Å for metals) and no surface tensions. The values in a vacuum are on the same structures. There most ions with two or more negative charges don't bind their last electrons, which only the basis holds in. CCSD(T) is a composite estimate of its basis limit in a vacuum, with ωB97M-V's solvation energy added: Hartree–Fock in quadruple zeta, MP2's correlation extrapolated from triple and quadruple zeta (both by PySCF), and Psi4's DLPNO-CCSD(T) less its local MP2 in triple zeta, with its normal cut-offs, but for a tight one on pairs and looser ones on triples. The bases are jun-cc-pV(n+d)Z for H, B to F and Al to Cl, cc-pwCVnZ for the d block, and aug-cc-pwCVnZ less its highest diffuse shell for the heavier p block, with core potentials from Cu on. The d block's outer cores and the heavier p block's d shells are correlated, and other cores are frozen. On 14 small reactions of ours, the local approximation was 0.014 eV (0.6% of their mean size) from canonical CCSD(T) on average, and at most 0.04 eV (3%), and bound every complex a little too weakly.", "charges_and_bond_orders": "Charges, Wiberg's bond orders (both in intrinsic atomic orbitals) and frontier levels are ωB97M-V's in SMD. Atoms are numbered by their lines in that point's own structure, and angles are in degrees.", "free_energies": "A free energy adds to each method's energy the zero-point and thermal terms of a rigid rotor and harmonic oscillator, with Grimme's free-rotor entropy for soft modes, at 1 mol/L. Each state is the lowest arrangement that was found for it, with no symmetry number or entropy of conformers, so values are for one bond. Changes of conformer and of hydrogen bonds, the moves of protons away from an intermediate's centre or within the reactants' and products' complexes, and a metal's uptake of water are all taken to be fast.", "barriers_and_rates": "The barrier is the largest rise in free energy along the path, from the separate reactants, their complex, or any intermediate that is reached before that rise's top. B3LYP-D4, with estimated thermal terms, judges which minima off the path are so reached. But where such a minimum seemed deep enough to raise the barrier, and its way in lay within about 30 kJ/mol of that top, ωB97M-V at 25 °C settles it for all methods. Every method's barrier is along the path that is lowest by ωB97M-V, which needn't be its own lowest. Rates are Eyring's, with no tunnelling or recrossing. The continuum is that of pure water at 25 °C at every temperature, which is a rough stand-in for a hot or concentrated bath, and its own entropy is counted in the energy. Bringing molecules together costs a gas's entropy here, so a barrier from the separate reactants probably grows too fast with temperature, by roughly 15 kJ/mol in 100 K, and these rates give no reliable activation energy."}, "known_errors": "These calculations missed their check against measurements, in every method. On 31 measured rates of molecules in water, ωB97M-V's barriers are 13 kJ/mol (17%) off on average, which is over a hundredfold in rate. It orders 49 of 53 clearly different pairs of molecules' rates rightly, but its differences are about as far off as the measured ones are large. Against 19 etch rates of Si, Ge and their compounds, each taken as one site's barrier, it's 27 kJ/mol (30%) off, and orders only 16 of 21 clear pairs rightly, so it doesn't predict selectivities. Its 22 activation energies are 30 kJ/mol (51%) too low on average. No molecule tested an oxidation, fluoride's attack on Si, or any bond of Si or Ge but Si–O, and nothing tested HfO₂, ZrO₂, a low-k film or any III–V compound but AlN. In our oxidations by peroxides, ωB97M-V is on average 14 kJ/mol (about 12% of the barrier) above CCSD(T) at 100 highest saddles whose O–O is over 1.7 Å, by up to 49, but on average level with it at 292 shorter ones. So a barrier with a long O–O is probably too high, and its choice between two mechanisms with unlike O–O lengths is unreliable. The products' complex is the lowest oxidised form that was found, which may lie further steps beyond the last saddle. In our own tests, three new searches in place of the one, with an earlier and less thorough way of following them up, moved 102 barriers by 4 kJ/mol (6%) on average, 13 of them by over 10, and by at most 26. Converging and vibrating the structures again in a triple-zeta basis on every atom moved 21 smaller cases' barriers by 1.2 kJ/mol (1.4%) on average, and by at most 4. The forces leave out the grid's response. Adding it, on a finer grid, moved 34 structures' free energies by 0.3 kJ/mol on average (0.4% of a typical barrier), and by at most 3.", "separate_reactants": {"about": "The zero of every level is the cluster alone at 1 mol/L, and the etchant together with its waters at 1 mol/L, each in the continuum.", "cluster": {"centre": "Si2", "centre's_charge": 1.63, "centre's_neighbours": [{"atoms": "Si2–Sb5", "group": "SbH₂, which leaves", "length_ang": 2.571, "bond_order": 0.98, "charge": 0.29}, {"atoms": "Si2–F1", "group": "F", "length_ang": 1.61, "bond_order": 0.63, "charge": -0.58, "hydrogen_bonds_accepted": 0, "angle_from_the_leaving_atom": 114}, {"atoms": "Si2–F3", "group": "F", "length_ang": 1.61, "bond_order": 0.63, "charge": -0.58, "hydrogen_bonds_accepted": 0, "angle_from_the_leaving_atom": 117}, {"atoms": "Si2–F4", "group": "F", "length_ang": 1.61, "bond_order": 0.63, "charge": -0.58, "hydrogen_bonds_accepted": 0, "angle_from_the_leaving_atom": 113}], "highest_filled_eV": -9.623, "lowest_empty_eV": 0.764}, "etchant_with_its_waters": {"molecules": "C₂H₄O₃ + 3 H₂O", "highest_filled_eV": -11.032}}, "mechanism": "oxidation in several steps", "lowest_path_found": [{"point": "the reactants' complex", "molecules": "SbSiH₂F₃ + C₂H₄O₃ + 3 H₂O", "free_energy_at_25_C_kJ_per_mol": {"ωB97M-V": 29.4, "PBE0-D3(BJ)": 31.0, "r²SCAN-D4": 28.6, "LC-ωPBE-D3(BJ)": 30.3, "ωB97M-V in C-PCM": 37.8}, "energy_without_thermal_terms_by_ωB97M-V_kJ_per_mol": -25.8, "centre": "Si2", "centre's_charge": 1.61, "centre's_neighbours": [{"atoms": "Si2–Sb5", "group": "SbH₂, which leaves", "length_ang": 2.574, "bond_order": 0.98, "charge": 0.29}, {"atoms": "Si2–F1", "group": "F", "length_ang": 1.611, "bond_order": 0.64, "charge": -0.58, "hydrogen_bonds_accepted": 0, "angle_from_the_leaving_atom": 113}, {"atoms": "Si2–F3", "group": "F", "length_ang": 1.615, "bond_order": 0.62, "charge": -0.57, "hydrogen_bonds_accepted": 1, "angle_from_the_leaving_atom": 115}, {"atoms": "Si2–F4", "group": "F", "length_ang": 1.607, "bond_order": 0.64, "charge": -0.57, "hydrogen_bonds_accepted": 0, "angle_from_the_leaving_atom": 117}]}, {"point": "saddle 1", "what": "Between the two ends of its descents, Si2–O6 forms and H16 moves from O6 to O12.", "unstable_mode_per_cm": "290i", "that_mode_mostly_changes": ["O12–H16", "O6–H16"], "free_energy_at_25_C_kJ_per_mol": {"ωB97M-V": 42.4, "PBE0-D3(BJ)": 42.1, "r²SCAN-D4": 32.4, "LC-ωPBE-D3(BJ)": 40.1, "ωB97M-V in C-PCM": 43.3}, "energy_without_thermal_terms_by_ωB97M-V_kJ_per_mol": -10.8, "centre": "Si2", "centre's_charge": 1.6, "centre's_neighbours": [{"atoms": "Si2–Sb5", "group": "SbH₂, which leaves", "length_ang": 2.585, "bond_order": 0.95, "charge": 0.2}, {"atoms": "Si2–F1", "group": "F", "length_ang": 1.628, "bond_order": 0.6, "charge": -0.59, "hydrogen_bonds_accepted": 0, "angle_from_the_leaving_atom": 125}, {"atoms": "Si2–F3", "group": "F", "length_ang": 1.66, "bond_order": 0.56, "charge": -0.62, "hydrogen_bonds_accepted": 0, "angle_from_the_leaving_atom": 98}, {"atoms": "Si2–F4", "group": "F", "length_ang": 1.626, "bond_order": 0.61, "charge": -0.59, "hydrogen_bonds_accepted": 0, "angle_from_the_leaving_atom": 120}, {"atoms": "Si2–O6", "group": "OH(O)", "length_ang": 2.086, "bond_order": 0.29, "charge": -0.4, "hydrogen_bonds_accepted": 0, "angle_from_the_leaving_atom": 89}], "other_changing_bonds": [{"atoms": "O6–H16", "length_ang": 1.158, "bond_order": 0.46}, {"atoms": "O12–H16", "length_ang": 1.259, "bond_order": 0.37}]}, {"point": "intermediate 1", "what": "an adduct", "molecules": "SbSiC₂H₅O₃F₃⁻ + H₃O⁺ + 2 H₂O", "free_energy_at_25_C_kJ_per_mol": {"ωB97M-V": 31.1, "PBE0-D3(BJ)": 27.1, "r²SCAN-D4": 12.8, "LC-ωPBE-D3(BJ)": 29.4, "ωB97M-V in C-PCM": 45.8}, "energy_without_thermal_terms_by_ωB97M-V_kJ_per_mol": -32.1, "centre": "Si2", "centre's_charge": 1.64, "centre's_neighbours": [{"atoms": "Si2–Sb5", "group": "SbH₂, which leaves", "length_ang": 2.623, "bond_order": 0.86, "charge": 0.11}, {"atoms": "Si2–F1", "group": "F", "length_ang": 1.692, "bond_order": 0.52, "charge": -0.64, "hydrogen_bonds_accepted": 0, "angle_from_the_leaving_atom": 89}, {"atoms": "Si2–F3", "group": "F", "length_ang": 1.641, "bond_order": 0.59, "charge": -0.6, "hydrogen_bonds_accepted": 0, "angle_from_the_leaving_atom": 128}, {"atoms": "Si2–F4", "group": "F", "length_ang": 1.643, "bond_order": 0.58, "charge": -0.61, "hydrogen_bonds_accepted": 0, "angle_from_the_leaving_atom": 124}, {"atoms": "Si2–O6", "group": "O(O)", "length_ang": 1.803, "bond_order": 0.51, "charge": -0.52, "hydrogen_bonds_accepted": 1, "angle_from_the_leaving_atom": 85}]}, {"point": "saddle 2", "what": "Between the two ends of its descents, Si2–O7 forms, Sb5–O6 forms, Si2–Sb5 breaks, O6–O7 breaks and H22 moves from O12 to O13.", "unstable_mode_per_cm": "434i", "that_mode_mostly_changes": ["O6–O7", "Sb5–O6"], "free_energy_at_25_C_kJ_per_mol": {"ωB97M-V": 50.0, "PBE0-D3(BJ)": 34.8, "r²SCAN-D4": 0.4, "LC-ωPBE-D3(BJ)": 60.7, "ωB97M-V in C-PCM": 67.0}, "energy_without_thermal_terms_by_ωB97M-V_kJ_per_mol": -9.0, "centre": "Si2", "centre's_charge": 1.71, "centre's_neighbours": [{"atoms": "Si2–Sb5", "group": "SbH₂, which leaves", "length_ang": 2.691, "bond_order": 0.73, "charge": 0.14}, {"atoms": "Si2–F1", "group": "F", "length_ang": 1.635, "bond_order": 0.59, "charge": -0.6, "hydrogen_bonds_accepted": 0, "angle_from_the_leaving_atom": 128}, {"atoms": "Si2–F3", "group": "F", "length_ang": 1.676, "bond_order": 0.53, "charge": -0.63, "hydrogen_bonds_accepted": 0, "angle_from_the_leaving_atom": 86}, {"atoms": "Si2–F4", "group": "F", "length_ang": 1.636, "bond_order": 0.59, "charge": -0.6, "hydrogen_bonds_accepted": 0, "angle_from_the_leaving_atom": 126}, {"atoms": "Si2–O6", "group": "O(O)", "length_ang": 1.721, "bond_order": 0.61, "charge": -0.55, "hydrogen_bonds_accepted": 1, "angle_from_the_leaving_atom": 79}, {"atoms": "Si2–O7", "group": "O(C)(O)", "length_ang": 2.812, "bond_order": 0.04, "charge": -0.3, "hydrogen_bonds_accepted": 0, "angle_from_the_leaving_atom": 110}], "other_changing_bonds": [{"atoms": "Sb5–O6", "length_ang": 2.892, "bond_order": 0.14}, {"atoms": "O6–O7", "length_ang": 1.622, "bond_order": 0.76}, {"atoms": "O12–H22", "length_ang": 1.064, "bond_order": 0.59}, {"atoms": "O13–H22", "length_ang": 1.432, "bond_order": 0.25}], "other_imaginary_modes_counted_as_real_per_cm": ["10i"]}, {"point": "the products' complex", "molecules": "SiH₂O₂F₃⁻ + C₂H₄O₂ + SbH₄O⁺ + H₂O", "free_energy_at_25_C_kJ_per_mol": {"ωB97M-V": -417.4, "PBE0-D3(BJ)": -394.1, "r²SCAN-D4": -407.9, "LC-ωPBE-D3(BJ)": -415.9, "ωB97M-V in C-PCM": -400.7}, "energy_without_thermal_terms_by_ωB97M-V_kJ_per_mol": -487.8, "centre": "Si2", "centre's_charge": 2.0, "centre's_neighbours": [{"atoms": "Si2–Sb5", "group": "SbH₂(O), which leaves", "length_ang": 4.24, "bond_order": 0, "charge": 0.87}, {"atoms": "Si2–F1", "group": "F", "length_ang": 1.639, "bond_order": 0.59, "charge": -0.61, "hydrogen_bonds_accepted": 0}, {"atoms": "Si2–F3", "group": "F", "length_ang": 1.727, "bond_order": 0.45, "charge": -0.6, "hydrogen_bonds_accepted": 1}, {"atoms": "Si2–F4", "group": "F", "length_ang": 1.704, "bond_order": 0.51, "charge": -0.65, "hydrogen_bonds_accepted": 0}, {"atoms": "Si2–O12", "group": "OH", "length_ang": 1.673, "bond_order": 0.68, "charge": -0.88, "hydrogen_bonds_accepted": 1}, {"atoms": "Si2–O13", "group": "OH", "length_ang": 1.661, "bond_order": 0.72, "charge": -0.92, "hydrogen_bonds_accepted": 0}]}], "barrier": {"at_25_C_kJ_per_mol": {"ωB97M-V": 50.0, "PBE0-D3(BJ)": 42.1, "r²SCAN-D4": 32.4, "LC-ωPBE-D3(BJ)": 60.7, "ωB97M-V in C-PCM": 67.0}, "range_over_the_methods_kJ_per_mol": 34.6, "that_range_as_percent_of_ωB97M-V's_barrier": 69, "by_ωB97M-V_it_runs": "from the separate reactants to saddle 2", "its_parts_by_ωB97M-V_kJ_per_mol": {"energy_in_a_vacuum": 47.5, "the_continuum": -56.5, "zero_point_energy": 2.7, "thermal_enthalpy": -1.8, "minus_T_times_entropy": 58.1}, "the_same_rise_by_the_structures'_B3LYP-D4_kJ_per_mol": 29.7}, "rates": [{"celsius": 25, "barrier_by_ωB97M-V_kJ_per_mol": 50.0, "log10_of_the_rate_per_second_with_1_mol_per_L_of_etchant": {"ωB97M-V": 4.0, "PBE0-D3(BJ)": 5.4, "r²SCAN-D4": 7.1, "LC-ωPBE-D3(BJ)": 2.2, "ωB97M-V in C-PCM": 1.1}, "log10_of_the_dilute_rate_constant_from_the_separate_reactants_by_ωB97M-V_L_per_mol_s": 4.0}, {"celsius": 80, "barrier_by_ωB97M-V_kJ_per_mol": 61.1, "log10_of_the_rate_per_second_with_1_mol_per_L_of_etchant": {"ωB97M-V": 3.8, "PBE0-D3(BJ)": 5.0, "r²SCAN-D4": 6.5, "LC-ωPBE-D3(BJ)": 2.2, "ωB97M-V in C-PCM": 1.3}}], "net_reaction": {"about": "That bond's reaction with the neutral reagent, between separate molecules in the continuum with no explicit water, each at 1 mol/L but for water, which is pure. The path's own products may differ from these, as by taking up water. Against eight measured equilibria, ωB97M-V's net reactions are 28 kJ/mol (109%) too favourable for the four in which HF replaces a borate's OH, and 6 (47%) off on average for the rest.", "smiles": "CC(=O)OO + F[Si](F)(F)[SbH2] >> CC(=O)O + F[Si](F)(F)[O][SbH2]", "free_energy_at_25_C_kJ_per_mol": {"ωB97M-V": -436.1, "PBE0-D3(BJ)": -413.7, "r²SCAN-D4": -420.6, "LC-ωPBE-D3(BJ)": -432.4, "CCSD(T)": -446.0, "ωB97M-V in C-PCM": -428.3}, "energy_without_thermal_terms_by_ωB97M-V_kJ_per_mol": -442.7}, "starts_in_the_search": 6327, "series": ["SiF₃ bound to a dopant, in which what changes is the group that leaves", "SiF₃–SbH₂ with each etchant"], "structures_ang": {"the separate cluster": ["F -0.429 0.576 -2.085", "Si 0.267 -0.113 -0.807", "F -0.232 -1.643 -0.877", "F 1.824 -0.198 -1.206", "Sb -0.158 1.145 1.396", "H -1.738 0.472 1.376", "H 0.466 -0.238 2.202"], "the reactants' complex": ["F 2.128 2.303 -2.192", "Si 0.948 1.338 -1.669", "F 1.756 0.207 -0.846", "F 0.222 2.201 -0.524", "Sb -0.537 0.448 -3.573", "O -0.180 -1.638 2.058", "O 0.162 -2.407 0.903", "C -0.377 -1.932 -0.241", "C -0.025 -2.816 -1.397", "O -1.042 -0.917 -0.301", "O -2.008 1.042 1.470", "O 1.753 0.113 2.150", "O 0.108 2.166 2.799", "H -1.902 0.985 -2.685", "H -0.363 1.995 -4.305", "H 0.591 -0.974 2.111", "H 0.504 -3.722 -1.079", "H 0.608 -2.237 -2.087", "H -0.951 -3.078 -1.928", "H -1.638 0.299 0.946", "H -2.630 0.627 2.087", "H 2.025 0.223 1.224", "H 1.242 0.936 2.369", "H -0.691 1.818 2.327", "H 0.296 3.021 2.384"], "saddle 1": ["F 1.708 -0.180 1.936", "Si 1.529 -1.529 1.043", "F 2.461 -2.482 2.032", "F 0.138 -2.299 1.389", "Sb 2.750 -2.024 -1.181", "O 0.252 -0.228 0.028", "O -0.405 -0.880 -1.055", "C -1.751 -0.925 -0.885", "C -2.385 -1.713 -1.988", "O -2.322 -0.408 0.051", "O -1.421 1.338 2.099", "O 1.052 1.882 -0.832", "O 0.179 3.326 1.158", "H 2.872 -0.352 -1.537", "H 4.262 -2.011 -0.368", "H 0.663 0.759 -0.416", "H -2.618 -2.714 -1.589", "H -1.716 -1.819 -2.851", "H -3.326 -1.227 -2.279", "H -2.289 1.616 2.427", "H -1.615 0.712 1.368", "H 0.780 2.531 -0.105", "H 2.023 1.882 -0.871", "H -0.362 4.087 0.899", "H -0.458 2.659 1.528"], "intermediate 1": ["F 0.550 -3.607 -1.472", "Si 0.342 -1.942 -1.251", "F 0.440 -1.652 -2.864", "F 1.853 -1.800 -0.622", "Sb -1.813 -2.433 0.160", "O -0.006 -0.210 -0.887", "O 0.990 0.720 -1.425", "C 1.745 1.298 -0.480", "C 2.759 2.215 -1.097", "O 1.628 1.096 0.715", "O -1.875 1.530 0.053", "O -2.034 0.563 2.360", "O 0.270 -0.394 2.531", "H -2.755 -1.164 -0.500", "H -2.377 -3.528 -1.039", "H -2.685 -0.162 2.362", "H 3.747 1.739 -0.992", "H 2.770 3.158 -0.533", "H 2.556 2.403 -2.158", "H -2.709 1.494 -0.441", "H -1.279 0.869 -0.379", "H -1.075 0.123 2.468", "H -2.041 0.986 1.393", "H 0.751 0.040 1.783", "H 0.247 -1.341 2.315"], "saddle 2": ["F 0.638 -1.962 -2.806", "Si 0.401 -2.094 -1.194", "F 0.465 -3.769 -1.213", "F 1.876 -1.961 -0.500", "Sb -1.927 -2.408 0.119", "O -0.063 -0.459 -0.926", "O 0.998 0.639 -1.474", "C 1.671 1.232 -0.508", "C 2.656 2.236 -1.055", "O 1.544 1.011 0.690", "O -1.875 1.486 -0.105", "O -2.100 0.632 2.250", "O 0.151 -0.411 2.503", "H -2.797 -1.056 -0.465", "H -2.482 -3.366 -1.199", "H -2.789 -0.058 2.249", "H 3.669 1.851 -0.860", "H 2.533 3.180 -0.505", "H 2.529 2.403 -2.132", "H -1.330 2.289 -0.124", "H -1.308 0.776 -0.486", "H -1.164 0.148 2.397", "H -2.057 1.028 1.278", "H 0.657 -0.006 1.753", "H 0.106 -1.361 2.312"], "the products' complex": ["F 1.417 -1.167 2.515", "Si 1.229 -2.095 1.177", "F 0.476 -0.750 0.397", "F 1.943 -3.416 1.982", "Sb -0.143 -0.883 -2.648", "O -1.688 0.019 -1.471", "O -0.978 2.328 -0.483", "C 0.022 2.674 0.147", "C 0.367 4.106 0.418", "O 0.888 1.815 0.650", "O -2.490 -1.603 0.356", "O -0.216 -2.916 0.991", "O 2.419 -2.049 0.018", "H -0.795 -0.092 -4.030", "H 0.887 0.452 -2.343", "H -3.141 -2.235 0.015", "H 1.384 4.313 0.052", "H 0.369 4.275 1.506", "H -0.355 4.774 -0.065", "H 0.643 0.865 0.488", "H -1.693 -2.142 0.599", "H -0.233 -3.808 1.367", "H -1.391 0.878 -1.033", "H -2.024 -0.614 -0.738", "H 3.102 -2.726 0.132"]}, "run_times": ["search by a learned potential (OrbMol-v2) plus a model of solvation (25 atoms): 685 s on 32 vCPUs (AMD EPYC).", "convergence of saddles, with the descents to their ends, by B3LYP-D4 in C-PCM water, in PySCF, 2 runs (25 atoms): 702 to 857 s each on 8 vCPUs (AMD EPYC).", "relaxation of the lowest candidates by B3LYP-D4 in C-PCM water, in PySCF, 3 runs (25 atoms): 550 to 944 s each on 8 vCPUs (AMD EPYC, Intel Xeon).", "vibrations by B3LYP-D4 in C-PCM water, in PySCF, 6 runs (18 to 25 atoms): 214 to 1,349 s each on 16 vCPUs (AMD EPYC, Intel Xeon).", "search by a learned potential (OrbMol-v2) plus a model of solvation, 4 runs (7 to 9 atoms): 21 to 279 s each on 4 vCPUs (AMD EPYC, Intel Xeon).", "relaxation of the lowest candidates by B3LYP-D4 in C-PCM water, in PySCF, 5 runs (7 to 18 atoms): 23 to 246 s each on 4 vCPUs (AMD EPYC, Intel Xeon).", "vibrations by B3LYP-D4 in C-PCM water, in PySCF, 4 runs (7 to 9 atoms): 50 to 124 s each on 4 vCPUs (AMD EPYC, Intel Xeon).", "search by a learned potential (OrbMol-v2) plus a model of solvation (18 atoms): 634 s on 16 vCPUs (AMD EPYC).", "def2-TZVPD single points in PySCF, in four functionals in SMD water, and in ωB97M-V also in C-PCM and a vacuum, 5 runs (25 atoms): 665 to 953 s each on 8 vCPUs (AMD EPYC, Intel Xeon).", "def2-TZVPD single points in PySCF, in four functionals in SMD water, and in ωB97M-V also in C-PCM and a vacuum, 5 runs (7 to 18 atoms): 44 to 325 s each on 4 vCPUs (AMD EPYC)."]}